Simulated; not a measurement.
{"film": "amorphous In–Ga–Zn oxide (In:Ga:Zn = 1:2:1)", "defect": "an oxygen vacancy", "method": "Plane-wave PAW DFT in VASP 6.6.1, with the potentials In_d, Ga_d_GW, Zn, O and H, at 450 eV, in a periodic amorphous cell of about 72 metal atoms, made self-consistent at the one k-point (¼, ¼, ¼). Each run begins with a rough one in PBEsol, which in a charged cell gives a BRMIX warning, as it starts from neutral atoms. Every run is a single point at a structure that r²SCAN relaxed in our DFT code, in a cell that a learned potential had quenched. A defect's structure is a minimum from a search about one site. It needn't be the lowest there, nor its charge the stable one. The cell has one defect for about 100 O, and a uniform background cancels any charge. Its O are matched to the perfect film's by the least movement, which also names any vacant site, and a distance from the defect is from the nearest of that site and its H. The O K edge is the absorption of X-rays by one O's 1s electron, in the dipole approximation, as the mean of three polarisations. The cell is made self-consistent, without spin, with a whole 1s electron or half of one taken from that O and from the cell, in the meta-GGA r²SCAN or LAK. With that density held, the empty levels are found at four special k-points. A line's energy is its level, plus the cost in total energy of the whole hole in the same functional, plus one constant for each method, which puts crystalline ZnO's highest peak at 537.6 eV, the median of seven published spectra, which span 1.1 eV. Lines are Gaussians, 1 eV wide at half height, and there are no vibrations or excitations of a second electron. Everything is for 528 to 548 eV. The edge is where the cross-section first reaches 0.25 Mb, the mean energy is weighted by it, and a peak is a maximum that stands out by 3% of the highest. An initial-state shift is the depth of r²SCAN's 1s level with no hole, less the mean in the perfect cell. For that, the levels of the half of the atoms that lie furthest from the defect are aligned with the perfect cell's. The O is the hydroxyl's, or at a vacancy the one within 4 Å whose level the vacancy changes most, up or down. It's compared with the O at the same site of the perfect film. A film's spectrum would be the mean over all its O. The initial-state shifts aren't corrected for the charged defect's periodic images or background. In, Ga and Zn count as bonded to O within 2.65, 2.35 and 2.5 Å, and to H within 2.45, 2.2 and 2.25, and H to O within 1.3.", "film's_making": "The film is modelled by 8 cubic, periodic and stoichiometric cells of 171 atoms, with no surface and no hydrogen of their own. A learned potential cooled each from a melt, at 10 K/ps from 1,900 to 700 K, at no pressure. r²SCAN relaxed the cells to zero pressure, though a cube keeps a shear stress of about 1 GPa, and aged them: it put a vacancy (neutral, and +2) or a proton at each O, or a hydride beside each metal atom, relaxed, undid that and relaxed again, and kept any form that was over 0.04 eV lower with no O–O or metal–metal bond. A wider search can still find lower ones. A sputtered or ALD film isn't made so, and its structure may differ.", "known_errors": "At three sites in r²SCAN with a whole hole, a 3×3×3 mesh in place of the four k-points changed the cross-section by 1% on average, and moved the edge and peaks by at most 0.1 eV, though a faint peak can come or go. No larger cell was tried, and no second code has repeated a spectrum.", "lab_check": "Six measured peaks of crystalline β-Ga₂O₃, In₂O₃ and Mg(OH)₂ were compared with our nearest ones. On the scale that we had fixed beforehand, from the highest peaks of ZnO and MgO, r²SCAN's with a whole hole were 1.0 eV off on average, or 30% of the peaks' spacing, which misses our bar of 15%. That matched different peaks of MgO, so after seeing the spectra we set the scale here on ZnO alone. On it the miss is 0.5 eV (15%) with a whole hole in either functional, which is no fresh test. Half a hole does as well on the oxides, but gives no separate first peak in the hydroxide. The heights weren't checked, and we found no measured spectrum of a film like these or of a defect.", "series": "O K edges: oxygen vacancies in amorphous In–Ga–Zn oxide (In:Ga:Zn = 1:2:1)", "cell": {"name": "cell 7, site 89", "atoms_with_no_defect": "In18 Ga36 Zn18 O99", "side_Å": 12.81, "film's_density_g/cm³": 5.66}, "charge": "+2", "metals_about_the_vacant_site_in_the_perfect_film": "In2Ga", "atoms_within_4_Å_of_the_defect_or_described_below,_by_their_numbers_in_this_cell,_xyz_in_Å": "the vacant site: 0.00 0.00 0.00; Ga 28: 2.23 0.77 0.34; In 16: -0.09 -1.42 -1.95; In 12: -1.99 0.78 1.18; O 164: 0.28 -2.62 -0.17; O 91: -2.12 -1.39 1.11; O 159: 1.48 1.90 1.57; Zn 54: -0.56 -2.37 1.74; O 89: -0.10 0.57 -2.94; O 74: -2.26 -1.26 -1.62; O 169: -2.48 1.71 -0.67; O 109: 2.07 -1.05 -2.03; O 146: 2.21 1.98 -0.99; O 167: -1.11 1.53 2.82; O 95: 1.27 -2.23 2.23; O 130: 3.28 -0.57 0.76; In 6: -1.59 2.01 -2.59; Ga 29: -2.95 -2.40 -0.31; Ga 51: 1.96 -3.32 0.94", "O": "atom 130", "is": "the most changed O within 4 Å", "neighbours_(and_how_many_O_each_metal_has)": "Ga at 1.75 Å (3 O), Zn at 1.98 Å (4 O), In at 2.25 Å (6 O)", "from_the_defect_Å": 3.41, "in_the_perfect_film": "Ga at 1.85 Å (4 O), Zn at 1.96 Å (4 O), In at 2.21 Å (6 O)", "moved_from_there_Å": 0.23, "initial-state_shift_in_r²SCAN_eV": 0.6, "of_which_the_change_from_the_perfect_film_eV": 0.75, "absorption_in_the_perfect_film": {"cross-section_in_Mb_at_every_0.5_eV_from_528_eV": {"r²SCAN, whole hole": "0.00 0.00 0.00 0.00 0.00 0.01 0.03 0.07 0.17 0.41 0.74 1.01 1.20 1.28 1.14 0.83 0.73 0.86 0.91 0.84 0.71 0.55 0.49 0.47 0.43 0.38 0.33 0.27 0.26 0.29 0.31 0.33 0.33 0.34 0.34 0.32 0.32 0.32 0.34 0.36 0.38", "r²SCAN, half a hole": "0.00 0.00 0.00 0.00 0.01 0.02 0.05 0.10 0.21 0.35 0.51 0.73 1.06 1.30 1.24 1.01 0.99 1.13 1.18 1.14 0.97 0.79 0.72 0.66 0.58 0.51 0.41 0.36 0.36 0.36 0.38 0.39 0.39 0.39 0.37 0.36 0.35 0.37 0.38 0.39 0.40", "LAK, whole hole": "0.00 0.00 0.00 0.00 0.00 0.01 0.03 0.07 0.18 0.42 0.73 1.00 1.20 1.29 1.14 0.84 0.74 0.82 0.85 0.79 0.68 0.53 0.47 0.46 0.41 0.36 0.32 0.27 0.25 0.27 0.30 0.33 0.33 0.33 0.33 0.32 0.32 0.32 0.34 0.36 0.38"}, "peaks_in_eV_(and_Mb)": {"r²SCAN, whole hole": "534.5 (1.28), 536.9 (0.92)", "r²SCAN, half a hole": "534.6 (1.32), 537.0 (1.18)", "LAK, whole hole": "534.5 (1.29), 536.8 (0.85)"}, "edge_eV": {"r²SCAN, whole hole": 532.2, "r²SCAN, half a hole": 532.16, "LAK, whole hole": 532.19}, "mean_energy_eV": {"r²SCAN, whole hole": 538.14, "r²SCAN, half a hole": 538.44, "LAK, whole hole": 538.12}}, "absorption_with_the_defect": {"cross-section_in_Mb_at_every_0.5_eV_from_528_eV": {"r²SCAN, whole hole": "0.00 0.00 0.00 0.00 0.04 0.27 0.55 0.36 0.25 0.38 0.53 0.65 0.88 1.04 1.00 0.85 0.66 0.55 0.55 0.68 0.74 0.69 0.63 0.63 0.64 0.54 0.42 0.36 0.35 0.31 0.30 0.34 0.36 0.33 0.32 0.31 0.31 0.34 0.36 0.37 0.42", "r²SCAN, half a hole": "0.00 0.00 0.00 0.00 0.04 0.21 0.39 0.38 0.42 0.50 0.52 0.61 0.86 1.07 1.07 0.98 0.79 0.64 0.73 0.89 0.93 0.83 0.77 0.84 0.82 0.67 0.55 0.49 0.42 0.38 0.41 0.43 0.40 0.37 0.35 0.34 0.35 0.37 0.38 0.43 0.47", "LAK, whole hole": "0.00 0.00 0.00 0.01 0.09 0.41 0.48 0.22 0.23 0.39 0.51 0.63 0.86 1.01 0.99 0.82 0.64 0.54 0.55 0.67 0.72 0.68 0.62 0.61 0.61 0.52 0.40 0.36 0.34 0.31 0.30 0.33 0.35 0.32 0.32 0.31 0.30 0.33 0.36 0.37 0.41"}, "peaks_in_eV_(and_Mb)": {"r²SCAN, whole hole": "531.0 (0.55), 534.6 (1.04), 537.9 (0.74), 543.8 (0.36)", "r²SCAN, half a hole": "534.7 (1.09), 537.8 (0.93), 539.7 (0.85), 543.4 (0.43)", "LAK, whole hole": "530.8 (0.53), 534.6 (1.02), 537.9 (0.72), 543.9 (0.35)"}, "edge_eV": {"r²SCAN, whole hole": 530.47, "r²SCAN, half a hole": 530.58, "LAK, whole hole": 530.28}, "mean_energy_eV": {"r²SCAN, whole hole": 538.2, "r²SCAN, half a hole": 538.4, "LAK, whole hole": 538.18}}, "change_from_the_perfect_film_eV": {"edge": {"r²SCAN, whole hole": -1.73, "r²SCAN, half a hole": -1.58, "LAK, whole hole": -1.91}, "mean energy": {"r²SCAN, whole hole": 0.05, "r²SCAN, half a hole": -0.03, "LAK, whole hole": 0.06}}, "run_times": ["r²SCAN ground state, with core levels and field gradients, in VASP, 2 runs (170 to 171 atoms): 597 to 662 s each on 16 vCPUs (AMD EPYC, Intel Xeon).", "r²SCAN single point with a core hole, and its absorption at that density, in VASP, 2 runs (170 to 171 atoms): 2,142 to 4,165 s each on 16 vCPUs (AMD EPYC).", "r²SCAN single point with half a core hole, and its absorption at that density, in VASP, 2 runs (170 to 171 atoms): 2,450 to 5,171 s each on 16 vCPUs (AMD EPYC, Intel Xeon).", "LAK single point with a core hole, and its absorption at that density, in VASP, 2 runs (170 to 171 atoms): 2,006 to 2,719 s each on 16 vCPUs (Intel Xeon).", "LAK ground state, with core levels and field gradients, in VASP, 2 runs (170 to 171 atoms): 570 to 831 s each on 16 vCPUs (AMD EPYC)."]}